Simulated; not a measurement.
{"formula": "SrIn", "space_group": "Fdd2", "property": "vacancy", "of": {"defect": "Sr vacancy", "site": ["Sr", "16b", 0.1047, 0.3266, 0.7647], "charge": 0}, "method": {"name": "r²SCAN supercell, relaxed in a fixed cell", "program": "dft", "known_error": "In 25 pure metals the vacancy's energy was 0.3 eV from the measured one on average and up to 1.1 eV off; no alloy or metallic compound was checked, and of magnetic compounds only two oxides, whose O vacancies were 0.3 and 0.9 eV too high."}, "notes": ["It is in a supercell of 48 atoms that repeats every 10.1 Å.", "Its cell was run without spin, so no moment was looked for.", "In the compound the chemical potential of Sr is at most its element's, and wherever it is lower, the vacancy costs less by as much.", "An element's sites are numbered in the order in which the structure lists them."], "caution": "The crystal's structure or ground state is in some doubt; see the notes after the results.", "values": {"formation_energy_with_its_atom_put_in_its_element_eV": 2.03, "the_same_with_no_atom_moved_eV": 2.27, "element_as": "fcc Sr (space group Fm-3m, ferromagnetic in r²SCAN, unlike the real metal; the moments lower that metal by about 8 meV per Sr atom)", "change_of_net_moment_muB": null}, "structure": {"cell": {"a": 10.087, "b": 25.97, "c": 8.411}, "sites": [["Sr", "16b", 0.101, 0.0701, 0], ["Sr", "16b", 0.1047, 0.3266, 0.7647], ["In", "16b", 0.1193, 0.2129, 0.962], ["In", "16b", 0.1247, 0.4648, 0.8014]], "relaxed_in": "r²SCAN", "starting_structure": "a calculated one from the Materials Project"}, "ground_state": {"method": "r²SCAN", "program": "dft", "energy_above_hull_meV_per_atom": 0, "magnetic_order": "none"}, "notes_on_the_results": {"notes": ["Of the sites that DFT relaxed, the cheapest is Sr2.", "Relaxing moves the nearest atoms: 7 In by between 0.32 Å inwards and 0.12 Å outwards; 1 Sr by 0.20 Å inwards.", "A learned potential (PET-OMat) gave DFT its first guesses, and found no other low minimum by pushing the atoms around this vacancy. From the undistorted crystal, DFT reached the same energy. Also relaxed: Sr1, 0.06 eV higher (its largest move is Sr's 0.24 Å).", "The remaining notes are on the crystal's structure and ground state.", "The ground state's bands, in r²SCAN, touch or overlap only slightly, and that functional can close a real gap."]}, "run_times": {"this_property": ["The learned potential PET-OMat, relaxations of a supercell with a vacancy (47 atoms, 2 defect positions): 33 s on 16 vCPUs (AMD EPYC).", "r²SCAN relaxation in a fixed cell, 4 runs (3×3×3 k-mesh): from 2.1 min (47 atoms, 4 steps) to 3.7 min (47 atoms, 5 steps) on 16 vCPUs (Intel Xeon), summing to 10 min.", "r²SCAN single point, 5 runs: from 39 s (16 atoms, 288 k-points) to 3.6 min (47 atoms, 96 k-points) on 16 vCPUs, summing to 9.2 min.", "r²SCAN single point (16 atoms, 81 k-points): 42 s on 4 vCPUs (Intel Xeon).", "Together these used 5.4 vCPU-hours.", "Its runs, timed or not, include those on the perfect crystal, but not any shared ones behind its element's energy."]}}